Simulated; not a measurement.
{"material": "amorphous SiO₂/largely crystalline HfO₂ with an oxide layer of 75% Ca and 25% Li", "family": "dipole layers between amorphous silica and largely crystalline hafnia", "design": {"dopant": "Ca", "codopant": "Li", "share": 25}, "added_cations_1e14_per_cm2": {"Ca": 5.44, "Li": 1.81}, "method": "Learned potentials made this structure. NEP89 quenched the two films, and PET-MAD relaxed them, and then, with every mass set to 25 u, melted the middle of the stack at 5000 K, held it at 3200 K for 4.5 ps, cooled it to 1400 K in 9 ps and then to 100 K, and relaxed it. r²SCAN at 500 eV (PAW, Γ point, dipole correction) then relaxed it for up to 12 steps, towards 0.12 eV/Å. Atoms tagged 0 stayed where the potentials put them, and those tagged 2 moved as one body. The undoped stacks' and crystalline oxides' values were calculated beforehand in the DFT code, with the same PAW files. A threshold shift is the vacuum step of a blank, which is the same stack with a layer of HfO₂, less this stack's.", "check_against_measurements": "This method missed its check: for six elements, differences between mean shifts were 0.32 V off, where 0.25 was allowed and predicting no change gives 0.44. That supports a large change's direction, and not its size. The other quantities are unchecked. No measured shift was compared for Ca. No measured shift was compared for Li.", "limits": "There is no silicon channel, gate metal or fixed charge, and the layer was put at the interface by hand. The potentials have no explicit long-range electrostatics. PET-MAD's energies favour large dipoles more than r²SCAN's do, so it probably exaggerates differences between layers. The slab's free faces can set its gap. The melt's height is fixed by an assumed volume for each oxide, which the added thickness mostly repeats.", "note": "This is one small glass. Its step scatters from glass to glass by 0.6 to 1.2 V, depending on the layer, so only the mean of many is a prediction. A state's shares are as the DFT code divides it among the atoms, and another division would give other shares.", "zero_of_the_shifts": "The blank only adds HfO₂ to HfO₂, which should shift nothing, yet its vacuum step lies 0.26 ± 0.05 V from that of the stack with no layer, for an unknown cause. So the zero of these shifts is unsure by about that much, and those from the blank were mostly more negative than the measured ones.", "threshold_shift_of_all_cells_V": {"mean": -0.834, "standard_error": 0.082, "cells": 124, "mean_from_the_stack_with_no_layer": -0.563}, "r2SCAN": {"vacuum_step_hafnia_less_silica_eV": -1.321, "slab_gap_eV": 3.771, "highest_filled_state_shares": {"O": 0.94, "Si": 0.05, "Hf": 0.01, "Ca": 0.01, "Li": 0.0}, "lowest_empty_state_shares": {"O": 0.4, "Si": 0.0, "Hf": 0.6, "Ca": 0.0, "Li": 0.0}, "threshold_shift_V": -0.606, "largest_force_left_eV_per_angstrom": 0.104, "dopants": {"Ca": {"effective_coordination_number": 4.47, "oxygen_bond_angstrom": 2.312, "share_of_its_oxygens_on_Si": 0.83, "share_of_its_oxygens_on_Hf": 0.25}, "Li": {"effective_coordination_number": 2.38, "oxygen_bond_angstrom": 1.861, "share_of_its_oxygens_on_Si": 1.0, "share_of_its_oxygens_on_Hf": 0.0}}, "Si_O_Si_bridges": 41, "oxygens_on_one_Si": 14, "O_O_bonds": 0}, "structure_from_the_learned_potentials": {"cell_angstrom": [10.5, 10.5, 28.0], "elements": "O O O O Si O O Si Si Si O O Si O O O O Si Si O O O O O Si Si O Si O O O O O Si Si Si O Si Si Si Si O O O O O O Si O O O O O O O O O O Si Si Si O O Si O O Si O O O Si O O O O O Hf O O Hf O O O O Hf O O O O O O O Hf O Hf O Hf O O Hf O O Hf Hf Hf Hf O Hf Hf O O Hf O O Hf O O O O O O Hf Hf O Hf O O O O O Hf Hf Hf O O Hf O Hf O O Hf O O O Ca O Ca O O O Li Li O O Ca Ca Ca Ca O", "tags": "101101000001100010010001011001010111111110001101100101011110111010010001211112222122122111112211122211121112211212122121211121121212222212211222111111111111111", "positions_angstrom": [[9.579, 5.688, 9.596], [8.428, 9.501, 7.255], [1.253, 2.468, 9.438], [0.134, 3.678, 13.523], [6.46, 1.243, 5.778], [5.463, 6.697, 14.143], [7.334, 5.438, 5.496], [0.918, 10.482, 6.293], [5.293, 10.36, 8.023], [8.407, 6.592, 5.954], [3.147, 2.494, 5.862], [9.729, 6.318, 13.333], [5.946, 7.751, 13.123], [2.041, 4.934, 5.832], [6.105, 4.55, 7.745], [6.341, 0.931, 7.371], [5.182, 0.081, 9.615], [0.314, 2.493, 8.105], [7.405, 8.448, 7.95], [1.445, 10.424, 10.022], [0.814, 1.424, 7.015], [8.409, 8.034, 5.123], [5.873, 8.886, 7.562], [4.901, 5.284, 9.912], [0.693, 5.272, 6.7], [5.746, 1.438, 10.372], [6.984, 2.798, 13.741], [3.574, 0.929, 5.907], [9.287, 2.164, 8.498], [5.26, 2.731, 9.494], [3.861, 0.274, 7.382], [5.292, 9.244, 13.384], [2.281, 0.068, 5.395], [0.447, 9.503, 9.067], [2.154, 6.548, 12.049], [0.215, 5.183, 14.054], [5.083, 1.389, 11.797], [0.484, 6.4, 9.421], [8.914, 1.172, 9.769], [8.389, 6.755, 14.155], [4.418, 9.739, 14.766], [7.872, 6.982, 7.446], [10.147, 10.115, 5.344], [5.003, 0.852, 5.109], [7.61, 7.8, 13.111], [3.526, 5.636, 12.129], [0.218, 3.897, 7.364], [7.237, 4.209, 13.007], [1.416, 5.99, 10.707], [9.927, 5.966, 5.928], [1.153, 6.205, 7.927], [5.706, 7.128, 11.577], [7.592, 0.254, 5.118], [2.47, 8.083, 12.145], [3.555, 4.084, 7.872], [7.401, 1.37, 10.241], [3.978, 8.346, 15.5], [7.648, 5.29, 14.192], [1.075, 1.412, 10.693], [6.264, 4.364, 6.114], [4.984, 5.656, 11.483], [9.531, 10.252, 9.356], [0.28, 8.02, 9.641], [4.898, 4.13, 8.786], [9.93, 1.625, 11.01], [6.743, 2.852, 5.664], [3.355, 4.049, 6.247], [1.879, 1.53, 12.042], [0.94, 9.397, 7.497], [4.732, 4.597, 5.558], [8.635, 9.6, 5.646], [7.521, 8.429, 9.527], [4.566, 9.583, 21.076], [8.248, 9.726, 17.187], [0.341, 9.556, 17.15], [5.714, 2.553, 17.115], [9.674, 4.233, 17.33], [7.335, 0.837, 22.836], [2.037, 9.581, 20.87], [0.795, 2.584, 22.458], [7.335, 7.839, 22.847], [8.429, 7.928, 19.179], [7.335, 4.332, 22.842], [4.892, 4.337, 22.884], [4.391, 0.95, 17.534], [4.891, 7.831, 22.887], [4.57, 2.586, 21.071], [5.948, 4.315, 18.917], [8.476, 0.89, 19.206], [8.451, 4.239, 19.203], [5.562, 6.066, 17.214], [3.316, 0.277, 14.193], [6.04, 2.584, 22.465], [9.813, 9.583, 21.079], [4.479, 4.235, 17.256], [3.132, 2.493, 17.226], [7.076, 2.622, 18.746], [4.893, 0.836, 22.887], [7.286, 6.092, 20.887], [6.038, 9.583, 22.468], [0.048, 5.157, 15.684], [3.16, 7.758, 19.208], [9.784, 0.841, 17.345], [0.79, 6.084, 22.461], [1.796, 2.569, 18.729], [1.728, 9.517, 18.706], [3.211, 0.95, 19.27], [3.452, 7.834, 21.356], [6.034, 6.085, 22.468], [0.628, 4.476, 18.704], [0.448, 2.555, 17.123], [8.699, 7.835, 21.369], [3.188, 4.307, 19.148], [7.285, 9.585, 20.883], [7.029, 6.044, 18.705], [4.569, 6.086, 21.068], [10.147, 4.338, 22.889], [8.367, 2.613, 17.147], [2.088, 7.837, 22.834], [5.914, 8.112, 18.568], [9.815, 6.087, 21.075], [1.903, 6.028, 18.803], [7.168, 9.66, 18.857], [8.781, 7.6, 15.445], [3.455, 4.335, 21.353], [5.369, 0.102, 15.809], [5.91, 0.737, 18.836], [2.042, 2.586, 20.87], [4.185, 4.106, 15.324], [2.088, 4.331, 22.827], [4.29, 7.724, 17.421], [3.457, 0.834, 21.353], [8.703, 4.336, 21.368], [10.148, 0.835, 22.887], [9.818, 2.588, 21.075], [0.793, 9.581, 22.46], [0.634, 7.558, 18.498], [8.705, 0.835, 21.365], [2.088, 0.832, 22.824], [3.012, 6.102, 17.109], [9.43, 8.005, 17.292], [2.039, 6.09, 20.874], [10.146, 7.832, 22.891], [7.29, 2.59, 20.881], [4.657, 2.682, 13.595], [8.167, 4.346, 11.691], [7.417, 1.363, 15.327], [9.631, 0.934, 15.364], [0.728, 0.793, 18.918], [3.316, 9.659, 17.502], [9.711, 3.372, 12.003], [8.46, 4.293, 9.774], [8.586, 6.024, 17.444], [1.597, 5.914, 13.508], [0.924, 1.7, 14.325], [3.514, 6.115, 14.728], [3.38, 10.143, 11.92], [8.302, 7.051, 10.92], [5.716, 4.501, 12.356]]}, "structure_after_r2SCAN": {"cell_angstrom": [10.5, 10.5, 28.0], "elements": "O O O O Si O O Si Si Si O O Si O O O O Si Si O O O O O Si Si O Si O O O O O Si Si Si O Si Si Si Si O O O O O O Si O O O O O O O O O O Si Si Si O O Si O O Si O O O Si O O O O O Hf O O Hf O O O O Hf O O O O O O O Hf O Hf O Hf O O Hf O O Hf Hf Hf Hf O Hf Hf O O Hf O O Hf O O O O O O Hf Hf O Hf O O O O O Hf Hf Hf O O Hf O Hf O O Hf O O O Ca O Ca O O O Li Li O O Ca Ca Ca Ca O", "tags": "101101000001100010010001011001010111111110001101100101011110111010010001211112222122122111112211122211121112211212122121211121121212222212211222111111111111111", "positions_angstrom": [[9.64, 5.633, 9.58], [8.428, 9.501, 7.255], [1.269, 2.472, 9.418], [0.378, 3.748, 13.293], [6.46, 1.243, 5.778], [5.613, 6.764, 14.015], [7.334, 5.438, 5.496], [0.918, 10.482, 6.293], [5.293, 10.36, 8.023], [8.407, 6.592, 5.954], [3.147, 2.494, 5.862], [9.788, 6.298, 13.063], [6.069, 7.8, 12.966], [2.041, 4.934, 5.832], [6.105, 4.55, 7.745], [6.341, 0.931, 7.371], [5.184, 0.096, 9.615], [0.314, 2.493, 8.105], [7.405, 8.448, 7.95], [1.458, 10.411, 9.987], [0.814, 1.424, 7.015], [8.409, 8.034, 5.123], [5.873, 8.886, 7.562], [4.89, 5.292, 9.883], [0.693, 5.272, 6.7], [5.789, 1.453, 10.347], [7.092, 2.818, 13.642], [3.574, 0.929, 5.907], [9.287, 2.164, 8.498], [5.278, 2.732, 9.474], [3.861, 0.274, 7.382], [5.411, 9.298, 13.182], [2.281, 0.068, 5.395], [0.445, 9.488, 9.059], [2.26, 6.655, 11.928], [0.339, 5.248, 13.832], [5.154, 1.418, 11.778], [0.514, 6.394, 9.408], [8.938, 1.16, 9.764], [8.512, 6.776, 13.963], [4.556, 9.797, 14.563], [7.872, 6.982, 7.446], [10.147, 10.115, 5.344], [5.003, 0.852, 5.109], [7.728, 7.847, 12.956], [3.614, 5.734, 12.098], [0.218, 3.897, 7.364], [7.309, 4.225, 12.907], [1.523, 6.025, 10.63], [9.927, 5.966, 5.928], [1.153, 6.205, 7.927], [5.82, 7.134, 11.452], [7.592, 0.254, 5.118], [2.598, 8.184, 11.94], [3.555, 4.084, 7.872], [7.428, 1.353, 10.224], [4.108, 8.411, 15.284], [7.755, 5.325, 14.068], [1.103, 1.399, 10.654], [6.264, 4.364, 6.114], [5.064, 5.685, 11.433], [9.54, 10.244, 9.339], [0.239, 8.006, 9.632], [4.898, 4.13, 8.786], [9.967, 1.602, 10.997], [6.743, 2.852, 5.664], [3.355, 4.049, 6.247], [1.973, 1.536, 11.953], [0.94, 9.397, 7.497], [4.732, 4.597, 5.558], [8.635, 9.6, 5.646], [7.53, 8.467, 9.518], [4.738, 9.65, 20.812], [8.414, 9.786, 16.913], [0.517, 9.614, 16.913], [5.852, 2.621, 16.887], [9.806, 4.278, 17.088], [7.507, 0.904, 22.572], [2.209, 9.649, 20.606], [0.967, 2.651, 22.194], [7.506, 7.907, 22.584], [8.613, 8.006, 18.922], [7.506, 4.4, 22.578], [5.063, 4.405, 22.621], [4.55, 1.016, 17.296], [5.063, 7.899, 22.623], [4.742, 2.653, 20.807], [6.129, 4.38, 18.678], [8.652, 0.945, 18.948], [8.626, 4.285, 18.939], [5.72, 6.129, 16.982], [3.454, 0.353, 14.043], [6.212, 2.651, 22.201], [9.985, 9.65, 20.815], [4.637, 4.311, 17.047], [3.271, 2.533, 16.953], [7.237, 2.677, 18.484], [5.065, 0.903, 22.623], [7.458, 6.16, 20.623], [6.21, 9.65, 22.204], [0.13, 5.214, 15.448], [3.33, 7.824, 18.958], [9.962, 0.894, 17.103], [0.961, 6.151, 22.197], [1.958, 2.64, 18.463], [1.899, 9.58, 18.457], [3.386, 1.03, 19.015], [3.624, 7.901, 21.092], [6.206, 6.152, 22.204], [0.8, 4.543, 18.425], [0.603, 2.618, 16.868], [8.871, 7.903, 21.105], [3.357, 4.369, 18.888], [7.456, 9.652, 20.619], [7.188, 6.121, 18.45], [4.74, 6.153, 20.804], [10.319, 4.405, 22.625], [8.516, 2.65, 16.879], [2.26, 7.904, 22.57], [6.091, 8.176, 18.319], [9.987, 6.155, 20.811], [2.059, 6.093, 18.551], [7.345, 9.724, 18.597], [9.003, 7.647, 15.197], [3.626, 4.402, 21.089], [5.534, 0.142, 15.589], [6.085, 0.79, 18.578], [2.213, 2.654, 20.606], [4.289, 4.195, 15.135], [2.26, 4.398, 22.563], [4.455, 7.786, 17.186], [3.628, 0.901, 21.089], [8.874, 4.403, 21.104], [10.32, 0.903, 22.624], [9.989, 2.655, 20.811], [0.965, 9.649, 22.196], [0.803, 7.614, 18.244], [8.877, 0.902, 21.101], [2.26, 0.899, 22.56], [3.174, 6.18, 16.875], [9.61, 8.068, 17.044], [2.21, 6.158, 20.61], [10.318, 7.899, 22.628], [7.462, 2.657, 20.617], [4.778, 2.664, 13.576], [8.215, 4.322, 11.582], [7.629, 1.288, 15.08], [9.837, 0.967, 15.126], [0.908, 0.862, 18.662], [3.477, 9.728, 17.265], [9.782, 3.389, 11.893], [8.474, 4.257, 9.678], [8.738, 6.091, 17.207], [1.664, 6.121, 13.395], [1.145, 1.76, 14.165], [3.631, 6.186, 14.533], [3.482, 10.211, 11.748], [8.405, 7.058, 10.816], [5.777, 4.518, 12.3]]}, "run_times": ["melt and quench of 2 cells with the learned potential PET-MAD, 64 runs (159 atoms): 1,928 to 5,851 s each on 4 vCPUs (AMD EPYC, Intel Xeon).", "r²SCAN relaxation, 124 runs (159 atoms): 124 to 1,254 s each on 16 vCPUs (AMD EPYC, Intel Xeon).", "HSE06 single point, 4 runs (159 atoms): 362 to 1,818 s each on 16 vCPUs (AMD EPYC, Intel Xeon)."]}